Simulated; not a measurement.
{"formula": "Ni2Fe3P6TeO24", "space_group": "R3", "property": "electronic permittivity and Born charges", "method": {"name": "HSE06 perturbation theory, with the ions held, on the structure from r²SCAN+U (U = 2.4 eV on Ni and 2.5 eV on Fe), in its magnetic order", "program": "dft", "known_error": "In our tests of HSE06 on 15 magnetic insulators, beside four in which it gave no value or didn't finish, the electronic permittivity was typically 6% from the measured one, and no crystal's mean error was much over 10%, except in two compounds of Eu, whose values were 20 and 51% too high."}, "notes": ["The indices and the reflectance, at normal incidence, hold well below the gap and above the vibrations, and the polarisability is by Clausius and Mossotti's relation. A single permittivity is a mean over directions, and the single index and the reflectance follow from the mean electronic permittivity. The principal indices are listed lowest first, and the birefringence is their spread.", "Tensors have x along a and y in the plane of a and b, and a Born tensor is that of the atom at its site's listed position, with a row for each direction of the field. An element's sites are numbered in the structure's order.", "The structure's stability wasn't tested in HSE06.", "The values leave out spin–orbit coupling.", "The remaining notes are on the crystal's structure and ground state.", "In our tests on oxides, the gap in r²SCAN with a U missed measured ones by 0.5 eV on average, and was about as often too wide as too narrow.", "r²SCAN+U can choose the wrong magnetic order, or give one to a crystal that really has none."], "caution": "Some of these results are doubtful; see the notes after them.", "structure": {"cell": {"a": 8.622, "c": 20.339}, "sites": [["Ni", "3a", 0, 0, -0.0013], ["Ni", "3a", 0, 0, 0.495], ["Fe", "3a", 0, 0, 0.1392], ["Fe", "3a", 0, 0, 0.3494], ["Fe", "3a", 0, 0, 0.6409], ["P", "9b", 0.0054, 0.7066, 0.2435], ["P", "9b", 0.0287, 0.359, 0.4117], ["Te", "3a", 0, 0, 0.8489], ["O", "9b", -0.0022, 0.2223, 0.8136], ["O", "9b", 0.002, 0.8015, 0.3051], ["O", "9b", -0.0012, 0.1692, 0.4195], ["O", "9b", 0.017, 0.8386, 0.9185], ["O", "9b", 0.1336, 0.6686, 0.8481], ["O", "9b", 0.1532, 0.4664, 0.3569], ["O", "9b", 0.1631, 0.6724, 0.2374], ["O", "9b", 0.1706, 0.4844, 0.7349]], "relaxed_in": "r²SCAN+U (U = 2.4 eV on Ni and 2.5 eV on Fe)", "starting_structure": "a calculated one from the Materials Project"}, "values": {"electronic_permittivity": 3.44, "refractive_index": 1.85, "principal_refractive_indices": [1.839, 1.862, 1.862], "birefringence": 0.023, "reflectance_below_the_gap": 0.09, "electronic_polarisability_Å3_per_formula_unit": 46.7, "electronic_permittivity_tensor": [[3.47, 0, 0], [0, 3.47, 0], [0, 0, 3.38]], "born_charges_e": [{"site": "Ni1", "mean": 2.36, "tensor": [[1.99, -0.15, 0], [0.15, 1.99, 0], [0, 0, 3.08]]}, {"site": "Ni2", "mean": 2.46, "tensor": [[2.26, 0.23, 0], [-0.23, 2.26, 0], [0, 0, 2.87]]}, {"site": "Fe1", "mean": 3.97, "tensor": [[4.09, -0.13, 0], [0.13, 4.09, 0], [0, 0, 3.72]]}, {"site": "Fe2", "mean": 4.19, "tensor": [[4.19, 0.38, 0], [-0.38, 4.19, 0], [0, 0, 4.19]]}, {"site": "Fe3", "mean": 4.01, "tensor": [[3.88, 0.21, 0], [-0.21, 3.88, 0], [0, 0, 4.26]]}, {"site": "P1", "mean": 4.18, "tensor": [[4.34, -0.07, -0.21], [0.07, 4.72, -0.32], [0.55, 0.5, 3.48]]}, {"site": "P2", "mean": 4.28, "tensor": [[4.41, 0.14, 0.69], [0.51, 4.54, 0.75], [-0.33, 0.09, 3.89]]}, {"site": "Te", "mean": 5.13, "tensor": [[5.21, -0.14, 0], [0.14, 5.21, 0], [0, 0, 4.97]]}, {"site": "O1", "mean": -1.85, "tensor": [[-1.17, 0.82, -0.78], [0.59, -2.26, 1.35], [-0.51, 0.94, -2.11]]}, {"site": "O2", "mean": -1.98, "tensor": [[-1.47, 0.53, 0.57], [0.67, -2.29, -1.04], [0.54, -1.14, -2.17]]}, {"site": "O3", "mean": -2.09, "tensor": [[-1.38, 0.62, -0.08], [0.96, -3.18, -0.25], [0.17, -0.29, -1.71]]}, {"site": "O4", "mean": -2.07, "tensor": [[-1.78, 1.31, -0.08], [1.15, -2.68, 0.22], [-0.29, 0.56, -1.74]]}, {"site": "O5", "mean": -1.9, "tensor": [[-2.58, 0.07, 1.2], [0.02, -1.12, -0.03], [1.04, 0.1, -2.0]]}, {"site": "O6", "mean": -1.92, "tensor": [[-1.47, -0.66, 0.53], [-0.63, -2.18, 0.86], [0.65, 0.95, -2.1]]}, {"site": "O7", "mean": -1.99, "tensor": [[-3.26, 0.23, -0.07], [0.27, -1.11, 0.04], [-0.36, -0.03, -1.61]]}, {"site": "O8", "mean": -2.04, "tensor": [[-1.4, -0.68, 0.01], [-1.05, -3.09, 0.15], [-0.04, -0.06, -1.62]]}]}, "ground_state": {"method": "r²SCAN+U", "program": "dft", "energy_above_hull_meV_per_atom": 48, "magnetic_order": "ferrimagnetic", "kind_of_order_is_decided_in_this_method": false}, "notes_on_the_results": {"notes": ["Where the gap without exact exchange is narrow or closed, as it is here, HSE06's electronic permittivity can be far off.", "The remaining notes are on the crystal's structure and ground state.", "The magnetic order is undecided, since the lowest states are too close to rank with confidence."]}, "run_times": {"this_property": ["HSE06 single point (36 atoms, 3×3×3 k-mesh, spin-polarised): 8.3 min on 16 vCPUs (Intel Xeon).", "HSE06 DFPT permittivity and Born charges with their ground state (36 atoms, 3×3×3 k-mesh, further k-points of its own for the field's response, spin-polarised): 7.7 min on 32 vCPUs (AMD EPYC).", "Together these used 6.3 vCPU-hours."]}}